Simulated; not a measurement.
{"formula": "Ba5GaRu2O11", "space_group": "Pnma", "property": "effective masses", "method": {"name": "r²SCAN without spin–orbit coupling or phonons, as the bare bands' conductivity masses, averaged over each edge's carriers at 300 K", "program": "The DFT code and BoltzTraP2 26.3.1"}, "notes": ["A carrier's mass is the harmonic mean over directions.", "The distance to the next band is the least at one k-point, among the states within 0.1 eV of the edge.", "The masses are averaged over magnetic domains.", "The moments are held in their order, which a real crystal may have lost at 300 K. Another order, even of nearly the same energy, can halve or double a heavy mass.", "Values are capped at 50 mₑ. A heavier mass is only rough, and the interpolation's noise can make it far too light.", "The remaining notes are on the crystal's structure and ground state.", "r²SCAN can choose the wrong magnetic order, or give one to a crystal that really has none."], "caution": "Some of these results are doubtful; see the notes after them.", "structure": {"cell": {"a": 19.006, "b": 5.837, "c": 11.072}, "sites": [["Ba", "4c", 0.0266, 0.25, 0.1079], ["Ba", "4c", 0.067, 0.25, 0.4696], ["Ba", "4c", 0.2504, 0.25, 0.8676], ["Ba", "4c", 0.3297, 0.25, 0.5462], ["Ba", "4c", 0.3628, 0.25, 0.19], ["Ga", "4c", 0.1904, 0.25, 0.2361], ["Ru", "4c", 0.0675, 0.25, 0.7917], ["Ru", "4c", 0.4366, 0.25, 0.7971], ["O", "4c", 0.149, 0.25, 0.6896], ["O", "4c", 0.2323, 0.25, 0.0884], ["O", "4c", 0.2524, 0.25, 0.3602], ["O", "4c", 0.4088, 0.25, 0.9591], ["O", "4c", 0.4715, 0.25, 0.6233], ["O", "8d", 0.0158, 0.0201, 0.6795], ["O", "8d", 0.0993, 0.0142, 0.8941], ["O", "8d", 0.1352, 0.5078, 0.2491]], "relaxed_in": "r²SCAN", "starting_structure": "a calculated one from the Materials Project"}, "values": {"electron_mass_mₑ": "over 50", "electron_masses_by_direction_mₑ": {"along c": "over 50", "along b": "over 50", "along a": "over 50"}, "electron_density_of_states_mass_mₑ": 16, "effective_density_of_conduction_states_at_300_K_per_cm3": 1.7e+21, "distance_to_the_next_conduction_band_of_its_spin_eV": 0.0, "hole_mass_mₑ": "over 50", "hole_masses_by_direction_mₑ": {"along b": "over 50", "along c": "over 50", "along a": "over 50"}, "hole_density_of_states_mass_mₑ": 15, "effective_density_of_valence_states_at_300_K_per_cm3": 1.5e+21, "distance_to_the_next_valence_band_of_its_spin_eV": 0.0}, "ground_state": {"method": "r²SCAN", "program": "dft", "energy_above_hull_meV_per_atom": 0, "magnetic_order": "antiferromagnetic"}, "notes_on_the_results": {"notes": ["Electrons: 180 mₑ along c, 210 along b and 350 along a, with a harmonic mean of 230. Their density-of-states mass, with all bands and valleys, is 16.3 mₑ. At the edge's own wavevector, the next band of its spin lies 0.01 eV higher. Among the states within 0.1 eV of the edge, that vertical distance falls to zero.", "Holes: 64 mₑ along b, 380 along c and 980 along a, with a harmonic mean of 150. Their density-of-states mass, with all bands and valleys, is 15.2 mₑ. At the edge's own wavevector, the next band of its spin lies 0.01 eV lower. Among the states within 0.1 eV of the edge, that vertical distance falls to zero.", "The gap of these bands, 0.65 eV, is well under HSE06's, 1.97, so their edges may be other states than the real ones, or have other shapes.", "The magnetic cell is twice as large as the crystal's primitive cell. That folds the bands, so the next band can be the same one, brought from another wavevector.", "The interpolation failed our checks on a uniform k-mesh of 24 points, so these masses are from one of 72, with any finer points near the band edges.", "The remaining notes are on the crystal's structure and ground state.", "Without a U, the gap in r²SCAN of a compound with moments on an open d shell can be several times too narrow.", "The ground state leaves out spin–orbit coupling, which is strong on Ru, and can change or remove the moments, and with them the order and any gap."], "on_the_method": {"known_error": "We have no test on magnets or on bands as narrow as its electrons' and holes', whose masses depend strongly on the functional, and whose real carriers often hop as small polarons."}}, "run_times": {"this_property": ["r²SCAN single point with band energies, 16 runs (152 atoms, 18 k-points, spin-polarised): from 8.7 min (bands at 32 k-points) to 53 min (bands at 108 k-points) on 16 vCPUs (Intel Xeon), summing to 7.8 h.", "BoltzTraP2, band interpolation and Boltzmann transport, 2 runs (152 atoms, 48 bands): 3 s (26 irreducible k-points) and 4 s (11 irreducible k-points) on 4 vCPUs (AMD EPYC).", "Together these used 125 vCPU-hours."]}}